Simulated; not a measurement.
{"formula": "Rb3SmP2S8", "space_group": "P2_1", "property": "dielectric response", "method": {"name": "r²SCAN perturbation theory for the field, and r²SCAN+rVV10 finite displacements for the vibrations, at 0 K", "program": "our DFT code", "known_error": "In our tests against measurements, in r²SCAN, electronic permittivities of main-group and closed-shell compounds were typically 4% too high (65 crystals), and static ones under 20 were 4% off (85, mostly measured at room temperature), but no tested crystal had 4f in the core without being an oxide."}, "notes": ["The indices and the reflectance, at normal incidence, hold well below the gap and above the vibrations, and the polarisability is by Clausius and Mossotti's relation. A single permittivity is a mean over directions, and the single index and the reflectance follow from the mean electronic permittivity. The principal indices are listed lowest first, and the birefringence is their spread.", "Tensors have x along a and y in the plane of a and b, and a Born tensor is that of the atom at its site's listed position, with a row for each direction of the field. An element's sites are numbered in the structure's order.", "The listed frequencies are harmonic, at Γ and transverse, with each degenerate set given once. Stability away from Γ wasn't calculated.", "The static permittivity is for a cell that keeps its shape, so it leaves out any part from a piezoelectric strain.", "The remaining notes are on the crystal's structure and ground state.", "Sm is calculated as trivalent, with its 4f electrons held in the core, so their moment and levels are left out. Its PAW file is pslibrary's, regenerated with an added f projector that was set by agreement with VASP.", "Sm's empty 4f level may really lie below the conduction band, and narrow the gap.", "The gap in r²SCAN+rVV10 is usually too narrow, unless a real 4f level lies inside it."], "structure": {"cell": {"a": 9.624, "b": 6.758, "c": 11.373, "beta": 89.37}, "sites": [["Rb", "2a", 0.0995, -0.001, 0.347], ["Rb", "2a", 0.1348, 0.4961, 0.0878], ["Rb", "2a", 0.3421, 0.5, 0.5657], ["Sm", "2a", 0.3888, 0.9792, 0.8493], ["P", "2a", 0.1302, 0.0018, 0.6857], ["P", "2a", 0.4067, 0.0192, 0.1607], ["S", "2a", 0.0564, 0.5072, 0.3917], ["S", "2a", 0.1497, 0.7523, 0.7891], ["S", "2a", 0.1585, 0.242, 0.7938], ["S", "2a", 0.2302, 0.9987, 0.0633], ["S", "2a", 0.3039, 0.9975, 0.5805], ["S", "2a", 0.3981, 0.2592, 0.2695], ["S", "2a", 0.433, 0.5748, 0.9557], ["S", "2a", 0.4307, 0.7703, 0.2591]], "relaxed_in": "r²SCAN+rVV10", "starting_structure": "a calculated one from the Materials Project"}, "values": {"static_permittivity": 7.82, "electronic_permittivity": 3.99, "ionic_permittivity": 3.82, "refractive_index": 2.0, "principal_refractive_indices": [1.911, 2.035, 2.047], "birefringence": 0.136, "reflectance_below_the_gap": 0.111, "electronic_polarisability_Å3_per_formula_unit": 44.1, "static_permittivity_tensor": [[7.23, 0, 0.91], [0, 8.11, 0], [0.91, 0, 8.11]], "electronic_permittivity_tensor": [[3.94, 0, 0.27], [0, 4.14, 0], [0.27, 0, 3.9]], "born_charges_e": [{"site": "Rb1", "mean": 1.28, "tensor": [[1.26, 0.03, 0], [0.01, 1.21, -0.01], [-0.07, -0.02, 1.36]]}, {"site": "Rb2", "mean": 1.29, "tensor": [[1.55, 0.01, -0.24], [-0.01, 1.2, -0.01], [-0.21, 0, 1.13]]}, {"site": "Rb3", "mean": 1.37, "tensor": [[1.24, -0.02, 0.08], [0, 1.33, 0.01], [0.09, 0, 1.54]]}, {"site": "Sm", "mean": 3.15, "tensor": [[3.11, -0.19, 0.64], [-0.07, 3.38, 0.06], [0.89, 0.14, 2.95]]}, {"site": "P1", "mean": 2.44, "tensor": [[3.05, -0.07, 0.65], [0.05, 2.08, 0.02], [0.43, -0.01, 2.18]]}, {"site": "P2", "mean": 2.5, "tensor": [[1.8, 0.01, 0.51], [0.29, 3.36, -0.31], [0.42, -0.06, 2.34]]}, {"site": "S1", "mean": -1.55, "tensor": [[-2.36, -0.06, -0.85], [-0.04, -0.88, -0.02], [-0.82, -0.01, -1.41]]}, {"site": "S2", "mean": -1.53, "tensor": [[-1.48, -0.13, -0.38], [-0.12, -1.75, 0.46], [-0.39, 0.37, -1.36]]}, {"site": "S3", "mean": -1.52, "tensor": [[-1.4, 0.16, -0.38], [0.08, -1.78, -0.51], [-0.34, -0.4, -1.37]]}, {"site": "S4", "mean": -1.41, "tensor": [[-1.68, -0.03, -0.46], [-0.1, -0.99, -0.18], [-0.28, -0.11, -1.56]]}, {"site": "S5", "mean": -1.51, "tensor": [[-1.82, 0.01, 0.2], [-0.02, -0.96, -0.02], [0.3, -0.01, -1.74]]}, {"site": "S6", "mean": -1.49, "tensor": [[-1.03, -0.27, 0.15], [-0.42, -2.15, -0.4], [0.07, -0.46, -1.28]]}, {"site": "S7", "mean": -1.46, "tensor": [[-1.32, 0.34, 0.06], [0.48, -1.51, 0.19], [0.04, 0.21, -1.54]]}, {"site": "S8", "mean": -1.57, "tensor": [[-0.93, 0.46, 0.02], [0.56, -2.55, 0.48], [-0.13, 0.51, -1.24]]}], "infrared_active_frequencies_cm-1": [35, 36, 40, 41, 43, 44, 48, 50, 55, 62, 62, 66, 67, 68, 71, 73, 75, 79, 81, 88, 91, 93, 94, 97, 97, 102, 104, 105, 107, 112, 116, 117, 121, 125, 126, 135, 141, 142, 146, 149, 154, 156, 162, 184, 186, 204, 206, 208, 208, 225, 225, 236, 238, 252, 252, 262, 263, 264, 265, 275, 281, 293, 296, 305, 306, 426, 428, 429, 429, 523, 524, 539, 539, 549, 549, 555, 561, 571, 577, 607, 612], "permittivity_that_each_adds": [0.2, 0.07, 0.01, 0.02, 0.19, 0.01, 0.27, 0.01, 0.0, 0.1, 0.05, 0.02, 0.08, 0.14, 0.03, 0.03, 0.0, 0.05, 0.0, 0.0, 0.04, 0.06, 0.05, 0.12, 0.07, 0.25, 0.24, 0.15, 0.11, 0.0, 0.0, 0.09, 0.01, 0.02, 0.02, 0.09, 0.06, 0.0, 0.09, 0.0, 0.31, 0.01, 0.16, 0.0, 0.0, 0.02, 0.01, 0.01, 0.03, 0.01, 0.0, 0.0, 0.01, 0.01, 0.0, 0.0, 0.0, 0.01, 0.0, 0.03, 0.06, 0.0, 0.02, 0.0, 0.02, 0.0, 0.0, 0.0, 0.0, 0.06, 0.0, 0.0, 0.03, 0.06, 0.02, 0.03, 0.03, 0.05, 0.0, 0.07, 0.0], "other_optical_frequencies_cm-1": [], "highest_polar_longitudinal_frequency_cm-1": 627}, "ground_state": {"method": "r²SCAN+rVV10", "program": "our DFT code", "energy_above_hull_meV_per_atom": 0, "magnetic_order_without_4f_moments": "none"}, "notes_on_the_results": {"notes": ["Of the 3.82 that the ions add to the mean permittivity, 0.31 comes from the vibration at 154 cm⁻¹ (kinetic energy 52% S, 35% Sm and 10% P). The lowest vibration that adds 0.1 or more is at 35 cm⁻¹ (80% Rb and 15% S), and adds 0.20. The polar vibrations' mean frequency, weighted by what each adds and taken over inverse squares, is 73 cm⁻¹.", "The lowest optical vibration's kinetic energy is 80% Rb and 15% S, and the highest one's 66% P and 34% S."]}, "run_times": {"this_property": ["Our DFT code, r²SCAN+rVV10 finite-difference Γ-point phonons with their ground state (28 atoms, 24 k-points): 1.7 h on 16 vCPUs (Intel Xeon).", "Our DFT code, r²SCAN DFPT permittivity and Born charges with their ground state (28 atoms, 24 k-points, 96-point k-mesh for the field's response in a reduced basis): 4.8 min on 16 vCPUs (AMD EPYC).", "Together these used 29 vCPU-hours."]}}